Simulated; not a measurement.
{"title": "A matched pair for the selective deposition of HfO₂: HfCp(OMe)₃, with Hacac as the inhibitor, on W(110) and on SiO₂", "precursor": "HfCp(OMe)₃ [(cyclopentadienyl)trimethoxohafnium]", "inhibitor": "Hacac [acetylacetone (enol)]", "co-reactant": "H₂O [water]", "series": ["Selective deposition: each precursor, after Hacac [acetylacetone (enol)], on two surfaces. The first is bare W(110), and the second is amorphous SiO₂ with 4.1 OH per nm²", "Selective deposition: HfCp(OMe)₃ [(cyclopentadienyl)trimethoxohafnium], after each inhibitor, on two surfaces. The first is bare W(110), and the second is amorphous SiO₂ with 4.1 OH per nm²"], "method": "Plane-wave PAW DFT, on periodic slabs. Learned potentials quenched any glass and proposed the poses and paths, and r²SCAN+rVV10 refined the lowest, so it gives the structures, bond lengths and charges. The other functionals' energies are single points on those structures, with hybrids only where the slab has a gap. A lower pose or path may exist, and only a few sorts of first reaction were searched. On a layer those were up to three sorts at what is left of the surface, and one attack on the inhibitor.", "known_errors": "Such calculations failed our test of whether they predict a measured selectivity. A kinetic rule, which we fixed beforehand, turned their energies into a call of growth on one surface, on the other, or with no selectivity. It was right for 22 of 50 published cases (44%), where always saying “no selectivity” is right for 25. Of the 25 selective cases it got 6 and had 3 backwards, and it called 9 of the other 25 selective. Where all the functionals agreed it was right for 19 of 38. On 24 further cases it got 11, as does that same guess. This tests the slabs, the energies and that rule together, and says nothing of any one energy's accuracy. The simpler comparisons of rates that are given here weren't tested themselves, and neither they nor the methods' agreement should be read as a forecast of whether or where a film grows. Each surface is one small, ideal patch, which is taken to stay as it is. A rate is that of the most reactive site that was found, however scarce, so a face with few such sites can seem as reactive as one with many. Steps, grain boundaries, dirt, later reactions, the precursor's decomposition in the gas and the growth of nuclei are left out, so a ratio of first steps' rates isn't a film's selectivity. This method's transition states missed our check against measurements: r²SCAN+rVV10 put 18 of 19, mostly of small molecules on silicon and metals, lower against the gas than experiments do, and was off by 0.38 eV on average (76% of their mean size, or 3.7 decades in a rate at 250 °C), and rev-vdW-DF2 by 0.30 eV (59%). A second check judged r²SCAN+rVV10's mean errors by pass marks that we fixed beforehand. Its measurements are mostly of small molecules, and its desorptions mostly of weakly bound ones, near 200 K. The 55 free-energy barriers to desorption from metals were 22% off, mostly too high, which passes, but is no better than guessing one value for all (rev-vdW-DF2 was 30% off, mostly too low, and misses). Without Au and Ag r²SCAN+rVV10's error is 32%, which would miss. The 31 on bare oxides and graphite were 18% off, which passes (rev-vdW-DF2 was 29% off, and misses). The 20 prefactors of desorption were 1.5 decades off, mostly too high, which only just passes, but is no better than guessing one value for all. The 16 free-energy barriers to a first reaction on metals were 26% off, mostly too low, which misses (rev-vdW-DF2 was 26% off, mostly too low, and misses). The 14 free-energy barriers to a layer's decomposition on metals were 51% off, mostly too high, which misses, and is no better than guessing one value for all (rev-vdW-DF2 was 50% off, and misses). The worst was four times too high, in a perfect layer that left its fragments no free site, and 3 more layers gave no value. The 10 chances that a precursor reacts at a collision were 4.2 decades off, too high in 8, which misses, and is no better than guessing one value for all (rev-vdW-DF2 was 4.0 decades off, too high in 8, and misses). About half of those references are our estimates from the dose that saturates a face, whereas the calculation is for its best site. The 12 chances that H₂ or CH₄ reacts at a collision with a metal were 1.6 decades off, too high in 12, which passes (rev-vdW-DF2 was 1.0 decades off, too high in 10, and passes). The 43 full layers' densities were 27% off, which misses. On metals the outcome was right for 42 of 43 molecules that react on heating, and 18 of 27 that leave whole, which misses. Another 5 of its slowest cases hadn't ended. No rate was checked for a precursor of Mo, Ru or Hf, on a native oxide, or for any precursor on a layer. The SiO₂ slab isn't in its lowest form. The values here count from the slab as it was prepared, unless they say otherwise.", "definitions": "Energies are electronic ones, in eV, with no zero-point term. A binding energy, a top and a reaction energy count from the surface and the molecule apart, and are negative where they lie lower. A reaction's top is its highest saddle, or what stands in for one, and its products may lie higher still. Its barrier is that top above the whole molecule's bound state, as it's given. No barrier was searched between that state and the gas or a path's start, so the desorption barrier is taken as the binding's size. A reaction's values are those of the site where its path was followed, and its product may lie lower at another. A table of the fastest reaction's rates takes each method's own fastest at each temperature. But on a layer each reaction's way in from the gas was followed too, and gives the top where it's the harder step. A layer's loss counts from the intact layer, with any co-reactant apart. It's that of one of the better-held molecules, so a weaker one may go sooner, and the last ones later. A method that has no value for it is given r²SCAN+rVV10's in the fates. Those and the uptakes are a freshly dosed layer's, before any co-reactant. A star marks what is bound to the surface, and ·H a molecule or ligand that has taken up a hydrogen.", "rates": {"about": "Rates are by transition-state theory, from each named method's energies on r²SCAN+rVV10's structures, with a value for each temperature. The spread is the range of the methods' logarithms. rev-vdW-DF2 and optB88-vdW are close kin, so their agreement shows little. Gases are ideal, with their translation, rigid rotation, symmetry number and spin. Calculated vibrations are r²SCAN+rVV10's harmonic ones, of the whole molecule and of the surface's light atoms that it engages. A small imaginary one counts as real, and any under 50 cm⁻¹ is raised to that. Estimated vibrations come from a rule of ours, which turns a gas's rigid motions into soft vibrations and is fitted to calculated ones, so their prefactors are only typical ones. On 919 calculated states, most of them outside that fit, it misses the free energy's thermal part by 12% on average (about 13-fold in a rate at 280 °C), and by far more with bulky ligands, so it's shifted to match a like calculated state where there is one. For a bulky precursor that is bonded or reacting on an insulator's layer, that shift instead comes from fits of ours to how tightly its structure is held, made on about 4,000 calculated states. With each face left out in turn, they miss those states' thermal part by 5% on average (about threefold in a rate at 250 °C). They're less sure in the most crowded states, and at a top that is no saddle. On a conductor's layer the same fits are used, and are less sure, since they were made on insulators. They're corrected there by half of their mean miss on the clean face, for that precursor or else for others. Every site is taken to cover 0.2 nm², to match the calculated one, to ignore its neighbours and to trap each molecule that strikes it while it's empty. Desorption follows from that by detailed balance. “At once” marks a constant over kT/h, about 10¹³ s⁻¹, where this theory fails and no spread is given. A reaction's rate is how fast an unreacted site is converted for good, if that were its only reaction. A product can fall back until its by-product leaves, or until a further step uses it up, which is assumed to take a second. Only the time that a site spends unreacted is counted, so a rate can exceed that step's. A layer's group that leaves as a molecule counts as lost only once it's in the gas. An H atom that splits off an arriving molecule on a metal is assumed not to return. The rate includes the wait for a molecule, so it can't exceed the collisions, and methods that all reach that limit may still differ on the barrier. Tunnelling, other conformers and a weakly bound molecule's free gliding are left out, so the spread isn't the whole error. These are single steps on an ideal face, and not rates of growth.", "celsius": [150, 250, 350], "pressures_Pa": {"precursor": 10, "inhibitor": 100, "co-reactant": 100}}, "surfaces": {"W(110)": {"is": "bare W(110)", "work_function_eV": {"r²SCAN+rVV10": 4.99}}, "SiO₂": {"is": "amorphous SiO₂ with 4.1 OH per nm²", "note": "This is one patch of 1.5 nm² of one glass, whose sites differ from each other and from other patches'. It has strained small rings, and hollows about 5 Å deep.", "slab's_band_edges_from_the_vacuum_eV": {"r²SCAN+rVV10": {"highest_filled": -8.15, "lowest_empty": -1.93}, "HSE06-D3(BJ)": {"highest_filled": -9.09, "lowest_empty": -1.75}}}}, "precursor_on_the_clean_surfaces": {"W(110)": {"cell": "1.13 nm², 64 atoms before the gas, 3×3 k-points and 540 eV", "whole_molecule": {"held_by": "4 bonds between its Hf and the face's W and 3 bonds between its O and the face's W", "shortest_distances_Å": {"its Hf to the face's W": 2.79, "its O to the face's W": 2.05}, "its_most_stretched_bond": "Hf–O, by 14%", "bader_charge_of_the_bound_molecule_e": -0.52, "binding_energy_eV": {"r²SCAN+rVV10": -3.86, "rev-vdW-DF2": -3.3, "optB88-vdW": -3.37, "spread": "0.56 eV (15%)"}, "vibrations": "calculated", "desorption": {"log10_prefactor_per_second_at_250_C": 23.2, "log10_rate_constant_per_second": {"r²SCAN+rVV10": [-21.8, -13.2, -7.4], "rev-vdW-DF2": [-15.2, -7.9, -2.9], "optB88-vdW": [-16.0, -8.5, -3.5], "spread": [6.6, 5.3, 4.5]}}}, "fastest_reaction_by_r²SCAN+rVV10_at_250_C": {"equation": "HfCp(OMe)₃ → HfC₈H₁₂O₃* + H* + H*, in which further bonds part too", "sort": "scission of one of its C–H bonds", "lengths_at_its_top_Å": {"C–H, parting": 1.32}, "bader_charge_of_the_gas's_atoms_at_its_end_e": -2.83, "barrier_eV": {"r²SCAN+rVV10": 0.56, "rev-vdW-DF2": 0.63, "optB88-vdW": 0.94, "spread": "0.38 eV (68%)"}, "top_eV": {"r²SCAN+rVV10": -3.29, "rev-vdW-DF2": -2.67, "optB88-vdW": -2.44, "spread": "0.85 eV (26%)"}, "reaction_energy_eV": {"r²SCAN+rVV10": -6.22, "rev-vdW-DF2": -5.36, "optB88-vdW": -5.14, "spread": "1.08 eV (17%)"}, "vibrations": "calculated and estimated", "log10_prefactor_per_second_at_250_C": 11.9, "notes_on_the_results": {"doubts": ["Bonds other than its own changed too, and the energies include that."]}}, "log10_rate_of_the_fastest_reaction_per_site_per_second": {"r²SCAN+rVV10": [4.1, 4.1, 4.1], "rev-vdW-DF2": [4.1, 4.1, 4.1], "optB88-vdW": [3.8, 4.1, 4.1], "spread": [0.3, 0.0, 0.0]}, "other_reactions": [{"equation": "HfCp(OMe)₃ → Hf(C₅H₅)(OMe)₂* + OMe*", "r²SCAN+rVV10": {"top_eV": -3.31, "reaction_energy_eV": -4.01}, "notes_on_the_results": {"doubts": ["At 250 °C its product mostly falls back."]}}, {"equation": "HfCp(OMe)₃ → Hf(OMe)₃* + C₅H₅*", "doubts": ["Some of these results are doubtful; see the notes after them."], "r²SCAN+rVV10": {"top_eV": -2.48, "reaction_energy_eV": -4.22}, "notes_on_the_results": {"doubts": ["Its reaction energy is that of a lower form of the product, to which no way was calculated."]}}]}, "SiO₂": {"cell": "1.45 nm², 101 atoms before the gas, 1×1 k-points and 540 eV", "whole_molecule": {"held_by": "2 hydrogen bonds between its O and the face's H", "shortest_distances_Å": {"its O to the face's H": 1.59}, "its_most_stretched_bond": "Hf–O, by 3%", "bader_charge_of_the_bound_molecule_e": 0.09, "binding_energy_eV": {"r²SCAN+rVV10": -1.45, "rev-vdW-DF2": -1.36, "optB88-vdW": -1.67, "HSE06-D3(BJ)": -1.58, "ωB97M-V": -1.44, "spread": "0.31 eV (21%)"}, "vibrations": "calculated", "desorption": {"log10_prefactor_per_second_at_250_C": 22.1, "log10_rate_constant_per_second": {"r²SCAN+rVV10": [6.0, 9.1, 11.1], "rev-vdW-DF2": [7.1, 10.0, 11.9], "optB88-vdW": [3.4, 7.0, 9.4], "HSE06-D3(BJ)": [4.4, 7.8, 10.1], "ωB97M-V": [6.1, 9.2, 11.2], "spread": [3.7, 3.0, 2.5]}}}, "fastest_reaction_by_r²SCAN+rVV10_at_250_C": {"equation": "O–H* + HfCp(OMe)₃ → O–Hf(C₅H₅)(OMe)₂* + MeOH", "sort": "exchange of its OMe with the face's O–H", "lengths_at_its_top_Å": {"O–H, parting": 1.1, "H–O, forming": 1.33, "Hf–O, forming": 2.29}, "barrier_eV": {"r²SCAN+rVV10": 0.31, "rev-vdW-DF2": 0.36, "optB88-vdW": 0.4, "HSE06-D3(BJ)": 0.41, "ωB97M-V": 0.37, "spread": "0.10 eV (32%)"}, "top_eV": {"r²SCAN+rVV10": -1.14, "rev-vdW-DF2": -1.0, "optB88-vdW": -1.27, "HSE06-D3(BJ)": -1.17, "ωB97M-V": -1.08, "spread": "0.27 eV (24%)"}, "reaction_energy_with_the_by_product_in_the_gas_eV": {"r²SCAN+rVV10": -1.13, "rev-vdW-DF2": -1.07, "optB88-vdW": -1.27, "HSE06-D3(BJ)": -1.31, "ωB97M-V": -1.18, "spread": "0.24 eV (21%)"}, "desorption_barrier_of_the_by_product_eV": {"r²SCAN+rVV10": 0.64, "rev-vdW-DF2": 0.51, "optB88-vdW": 0.62, "HSE06-D3(BJ)": 0.51, "ωB97M-V": 0.64, "spread": "0.13 eV (20%)"}, "vibrations": "calculated", "log10_prefactor_per_second_at_250_C": 12.6}, "log10_rate_of_the_fastest_reaction_per_site_per_second": {"r²SCAN+rVV10": [4.1, 4.1, 3.5], "rev-vdW-DF2": [4.1, 3.8, 2.5], "optB88-vdW": [4.1, 4.1, 4.0], "HSE06-D3(BJ)": [4.1, 4.1, 3.7], "ωB97M-V": [4.1, 4.0, 3.1], "spread": [0.0, 0.3, 1.5]}, "other_reactions": [{"equation": "O–H* + HfCp(OMe)₃ → O–Hf(OMe)₃* + CpH", "r²SCAN+rVV10": {"top_eV": -0.41, "reaction_energy_with_the_by_product_in_the_gas_eV": -0.88}}]}}, "inhibitor_on_the_clean_surfaces": {"W(110)": {"cell": "1.13 nm², 64 atoms before the gas, 3×3 k-points and 540 eV", "whole_molecule": {"held_by": "2 bonds between its O and the face's W and 6 bonds between its C and the face's W", "shortest_distances_Å": {"its O to the face's W": 2.01, "its C to the face's W": 2.2}, "its_most_stretched_bond": "C–O, by 11%", "bader_charge_of_the_bound_molecule_e": -1.36, "binding_energy_eV": {"r²SCAN+rVV10": -3.12, "rev-vdW-DF2": -2.61, "optB88-vdW": -2.42, "spread": "0.70 eV (22%)"}, "vibrations": "calculated", "desorption": {"log10_prefactor_per_second_at_250_C": 20.7, "log10_rate_constant_per_second": {"r²SCAN+rVV10": [-16.9, -9.7, -4.8], "rev-vdW-DF2": [-10.7, -4.7, -0.6], "optB88-vdW": [-8.5, -2.9, 0.9], "spread": [8.4, 6.8, 5.7]}}}, "fastest_reaction_by_r²SCAN+rVV10_at_250_C": {"equation": "Hacac → C₅H₇O₂* + H*, by C–H scission", "doubts": ["Some of these results are doubtful; see the notes after them."], "sort": "scission of one of its C–H bonds", "lengths_at_its_top_Å": {"C–H, parting": 1.46}, "bader_charge_of_the_gas's_atoms_at_its_end_e": -1.91, "barrier_eV": {"r²SCAN+rVV10": 0.19, "rev-vdW-DF2": 0.18, "optB88-vdW": 0.21, "spread": "0.03 eV (16%)"}, "vibrations": "calculated", "log10_prefactor_per_second_at_250_C": 13.2, "notes_on_the_results": {"doubts": ["Its reaction energy is that of a lower form of the product, to which no way was calculated."]}}, "log10_rate_of_the_fastest_reaction_per_site_per_second": {"r²SCAN+rVV10": [5.4, 5.4, 5.3], "rev-vdW-DF2": [5.4, 5.4, 5.3], "optB88-vdW": [5.4, 5.4, 5.3], "spread": [0.0, 0.0, 0.0]}, "other_reactions": [{"equation": "Hacac → acac* + H*, by O–H scission"}]}, "SiO₂": {"cell": "1.45 nm², 101 atoms before the gas, 1×1 k-points and 540 eV", "whole_molecule": {"held_by": "1 hydrogen bond between its O and the face's H", "shortest_distances_Å": {"its O to the face's H": 1.67}, "bader_charge_of_the_bound_molecule_e": 0.05, "binding_energy_eV": {"r²SCAN+rVV10": -1.15, "rev-vdW-DF2": -1.07, "optB88-vdW": -1.32, "HSE06-D3(BJ)": -1.18, "ωB97M-V": -1.15, "spread": "0.25 eV (22%)"}, "vibrations": "calculated", "desorption": {"log10_prefactor_per_second_at_250_C": 18.1, "log10_rate_constant_per_second": {"r²SCAN+rVV10": [5.5, 7.9, 9.5], "rev-vdW-DF2": [6.5, 8.7, 10.2], "optB88-vdW": [3.5, 6.3, 8.2], "HSE06-D3(BJ)": [5.1, 7.6, 9.3], "ωB97M-V": [5.5, 7.9, 9.6], "spread": [3.0, 2.4, 2.0]}}}, "fastest_reaction_by_r²SCAN+rVV10_at_250_C": {"equation": "OH* + Hacac → acac* + H₂O", "doubts": ["Some of these results are doubtful; see the notes after them."], "sort": "condensation of its O–H with the face's O–H group", "lengths_at_its_top_Å": {"O–H, parting": 1.37, "Si–O, parting": 1.82, "H–O, forming": 1.07, "Si–O, forming": 1.77}, "barrier_eV": {"r²SCAN+rVV10": 1.35, "rev-vdW-DF2": 1.36, "optB88-vdW": 1.5, "HSE06-D3(BJ)": 1.45, "ωB97M-V": 1.43, "spread": "0.15 eV (11%)"}, "desorption_barrier_of_the_by_product_eV": {"r²SCAN+rVV10": 0.53, "rev-vdW-DF2": 0.36, "optB88-vdW": 0.45, "HSE06-D3(BJ)": 0.33, "ωB97M-V": 0.49, "spread": "0.20 eV (38%)"}, "vibrations": "calculated", "log10_prefactor_per_second_at_250_C": 11.8, "notes_on_the_results": {"doubts": ["A stretch of its way has no located saddle, and a higher one may lie there."]}}, "log10_rate_of_the_fastest_reaction_per_site_per_second": {"r²SCAN+rVV10": [-4.3, -3.6, -3.2], "rev-vdW-DF2": [-5.4, -4.6, -4.0], "optB88-vdW": [-4.3, -3.5, -3.0], "HSE06-D3(BJ)": [-4.3, -4.2, -3.7], "ωB97M-V": [-4.2, -4.0, -3.8], "spread": [1.2, 1.1, 1.0]}, "other_reactions": [{"equation": "Hacac → acac* + H*, by O–H scission, opening one of the face's Si–O bonds", "notes_on_the_results": {"doubts": ["At 250 °C its product mostly falls back."]}}]}}, "inhibitor_layers": {"W(110)": {"form": "a layer of C₅H₇O₂ from Hacac, held by C–W and O–W bonds (Hacac → C₅H₇O₂* + ½ H₂)", "molecules_in_the_cell": 4, "molecules_per_nm2": 2.7, "height_Å": 4.1, "bonds_to_the_face": {"C–W": {"for_each_molecule": 4.0, "mean_Å": 2.34}, "O–W": {"for_each_molecule": 4.5, "mean_Å": 2.16}}, "share_of_the_face_hidden_from_above": 0.91, "widest_opening_from_above_Å": 1.3, "widest_opening_with_one_missing_Å": 5.1, "energy_of_adding_the_first_eV": {"r²SCAN+rVV10": -3.42, "rev-vdW-DF2": -3.03, "optB88-vdW": -3.04, "spread": "0.39 eV (11%)"}, "loss_by_H₂O": {"equation": "C₅H₇O₂* + H₂O → Hacac + OH*", "doubts": ["Some of these results are doubtful; see the notes after them."], "top_eV": {"r²SCAN+rVV10": 0.13, "rev-vdW-DF2": 0.26, "optB88-vdW": 0.24, "spread": "0.13 eV (100%)"}, "note": "In r²SCAN+rVV10 its top is crossed far faster than this, and the rate is set by the escape of what leaves.", "reaction_energy_with_the_by_product_adsorbed_eV": {"r²SCAN+rVV10": 0.06, "rev-vdW-DF2": 0.15, "optB88-vdW": 0.13, "spread": "0.09 eV"}, "reaction_energy_with_the_by_product_in_the_gas_eV": {"r²SCAN+rVV10": 2.45, "rev-vdW-DF2": 2.14, "optB88-vdW": 2.11, "spread": "0.34 eV (14%)"}, "the_same_with_the_product_settled_to_a_lower_form_which_the_rates_do_not_use_eV": {"r²SCAN+rVV10": 1.88, "rev-vdW-DF2": 1.63, "optB88-vdW": 1.62, "spread": "0.26 eV (14%)"}, "vibrations": "calculated", "notes_on_the_results": {"doubts": ["The layer is crowded, in that its weakest molecule gains 0.5 eV less than a lone one in r²SCAN+rVV10. Any one molecule's loss can relieve that, so a fast loss may only thin the layer."]}}}, "SiO₂": {"doubts": ["Some of these results are doubtful; see the notes after them."], "molecules_in_the_cell": 1, "molecules_per_nm2": 0.7, "height_Å": 4.3, "bonds_to_the_face": {"O–Si": {"for_each_molecule": 2.0, "mean_Å": 1.82}}, "hydrogen_bonds": {"the face's O–H to its O": {"for_each_molecule": 1.0, "mean_Å": 1.97}}, "share_of_the_face_hidden_from_above": 0.24, "widest_opening_from_above_Å": 8.0, "face's_protons_left_in_the_cell": {"O–H": 7}, "energy_of_adding_the_first_eV": {"r²SCAN+rVV10": -1.19, "rev-vdW-DF2": -1.0, "optB88-vdW": -1.19, "HSE06-D3(BJ)": -1.16, "ωB97M-V": -1.25, "spread": "0.25 eV (21%)"}, "notes_on_the_results": {"doubts": ["By r²SCAN+rVV10 this form wouldn't be taken up in 100 s at 100 Pa and then stay for a second, between 100 and 300 °C, so the layer may not form.", "The layer that we call full hides 24% of the face, not counting the face's own groups, and has an opening 8.0 Å wide. One more molecule can be added, and only our criterion on its energy stops the layer there."]}}}, "precursor_on_a_full_layer": {"W(110)": {"cell": "1.48 nm², with 140 atoms in the slab and its layer, 2×2 k-points and a cutoff of 540 eV", "not_searched": ["The clean face's reaction HfCp(OMe)₃ → Hf(OMe)₃* + C₅H₅* wasn't searched here."], "whole_molecule": {"held_by": "no bond or hydrogen bond, going by distances", "shortest_distances_Å": {"its Hf to an inhibitor's H": 2.91}, "height_of_its_Hf_above_the_undisturbed_layer's_highest_heavy_atom_Å": 3.4, "bader_charge_of_the_bound_molecule_e": 0.0, "binding_energy_eV": {"r²SCAN+rVV10": -0.66, "rev-vdW-DF2": -0.55, "optB88-vdW": -0.78, "spread": "0.23 eV (35%)"}, "vibrations": "estimated", "desorption": {"log10_prefactor_per_second_at_250_C": 18.3, "log10_rate_constant_per_second": {"r²SCAN+rVV10": [11.7, 13.0, "at once"], "rev-vdW-DF2": ["at once", "at once", "at once"], "optB88-vdW": [10.3, 11.9, 12.9]}}}, "fastest_reaction_by_r²SCAN+rVV10_at_250_C": {"equation": "HfCp(OMe)₃ → C₈H₁₃HfO₃* + H*, by C–H scission", "doubts": ["Some of these results are doubtful; see the notes after them."], "sort": "scission of one of its C–H bonds", "lengths_at_its_top_Å": {"C–H, parting": 1.54}, "barrier_eV": {"r²SCAN+rVV10": 1.42, "rev-vdW-DF2": 1.51, "optB88-vdW": 1.64, "spread": "0.22 eV (15%)"}, "top_eV": {"r²SCAN+rVV10": 0.75, "rev-vdW-DF2": 0.96, "optB88-vdW": 0.86, "spread": "0.21 eV (28%)"}, "vibrations": "estimated", "log10_prefactor_per_second_at_250_C": 8.2, "notes_on_the_results": {"doubts": ["By r²SCAN+rVV10 at 250 °C its H could return within a second, so its rate holds only if that H is carried off."]}}, "log10_rate_of_the_fastest_reaction_per_site_per_second": {"r²SCAN+rVV10": [-14.2, -12.7, -11.6], "rev-vdW-DF2": [-16.7, -14.8, -13.4], "optB88-vdW": [-15.5, -13.7, -12.5], "spread": [2.5, 2.1, 1.8]}, "other_reactions": [{"equation": "HfCp(OMe)₃ → Hf(C₅H₅)(OMe)₂* + OMe*", "r²SCAN+rVV10": {"top_eV": 1.69}}, {"equation": "[C₅H₇O₂]* + HfCp(OMe)₃ → OMe* + [C₅H₇O₂]Hf(C₅H₅)(OMe)₂*, where the inhibitor's group is in square brackets", "r²SCAN+rVV10": {"top_eV": 1.57}, "notes_on_the_results": {"doubts": ["At 250 °C its product mostly falls back."]}}]}, "SiO₂": "It wasn't calculated, since this layer isn't shown to stay at any of these temperatures, by any of the methods."}, "precursor_on_a_layer_with_one_molecule_missing": {"W(110)": {"cell": "1.48 nm², with 126 atoms in the slab and its layer, 2×2 k-points and a cutoff of 540 eV", "not_searched": ["No further reaction was searched, since in the learned potential the precursor reacts freely with the face itself."], "whole_molecule": {"held_by": "bonding of its C to the face's W", "shortest_distances_Å": {"its C to the face's W": 2.18}, "height_of_its_Hf_above_the_undisturbed_layer's_highest_heavy_atom_Å": 0.9, "bader_charge_of_the_bound_molecule_e": -1.15, "binding_energy_eV": {"r²SCAN+rVV10": -2.23, "rev-vdW-DF2": -1.88, "optB88-vdW": -1.88, "spread": "0.35 eV (16%)"}, "vibrations": "estimated", "desorption": {"log10_prefactor_per_second_at_250_C": 23.0, "log10_rate_constant_per_second": {"r²SCAN+rVV10": [-2.5, 2.4, 5.7], "rev-vdW-DF2": [1.6, 5.7, 8.4], "optB88-vdW": [1.7, 5.8, 8.5], "spread": [4.2, 3.4, 2.8]}}}, "fastest_reaction_by_r²SCAN+rVV10_at_250_C": {"doubts": ["Some of these results are doubtful; see the notes after them."], "sort": "scission of one of its C–H bonds", "lengths_at_its_top_Å": {"C–H, parting": 1.36}, "barrier_eV": {"r²SCAN+rVV10": 0.93, "rev-vdW-DF2": 1.08, "optB88-vdW": 1.22, "spread": "0.29 eV (31%)"}, "top_eV": {"r²SCAN+rVV10": -1.29, "rev-vdW-DF2": -0.8, "optB88-vdW": -0.66, "spread": "0.63 eV (49%)"}, "reaction_energy_eV": {"r²SCAN+rVV10": -3.45, "rev-vdW-DF2": -2.73, "optB88-vdW": -2.6, "spread": "0.85 eV (25%)"}, "vibrations": "estimated", "log10_prefactor_per_second_at_250_C": 10.9, "notes_on_the_results": {"doubts": ["A constrained structure stands in for its transition state, so its rate is rough.", "Its top is a structure with its reacting bonds held near the proposed lengths, since DFT's own scan from there met no smooth crest (a tenth of such scans rose by over 0.2 eV and then fell).", "Other bonds changed too, or an inhibitor was pushed up, and the energies include that."]}}, "log10_rate_of_the_fastest_reaction_per_site_per_second": {"r²SCAN+rVV10": [2.4, 3.7, 3.4], "rev-vdW-DF2": [0.6, 1.0, -0.5], "optB88-vdW": [-1.0, -0.4, -1.6], "spread": [3.4, 4.1, 5.0]}}, "SiO₂": "It wasn't calculated, since this layer isn't shown to stay at any of these temperatures, by any of the methods."}, "comparison": {"about": "These are calculated steps on ideal slabs, and no forecast of whether or where a film grows, even where the methods agree. A rule that we built on such steps called 22 of 50 published cases of selective deposition rightly (44%), where always saying “no selectivity” gets 25. What follows comes from the same states as the rates above. The precursor's uptake is how often an empty site gains it for at least a second. Where the bound molecule stays that long, every collision is assumed to count, less any that a calculated saddle before that state turns back. Otherwise it's the collisions times the chance of its likeliest reaction that leaves its central atom there. It has a range where a product can fall back or carry that atom off, or where the whole molecule, if it ignored its neighbours, would fill most sites but leaves within a second, as the further step that uses that state up takes a second or no time. Where r²SCAN+rVV10 has a by-product leave within that second, its calculated exit is the further step, and gives no range. By our own criterion the inhibitor stays where a lone molecule takes the layer's form within 100 s at 100 Pa, and then can't return to the gas within a second. A form that loses an H to a metal, or an acidic one to a bare metallic nitride's N or a metal's adsorbed O (whose hop to the metal is assumed), stays instead unless it's over 0.2 eV uphill in free energy, with that H adsorbed or gone as H₂ at 0.1 Pa, and always where we lack the H's energy. The layer is then taken to be complete, unless heat removes one of its molecules, or takes one over the top of a scission on a metal (other than a β hydrogen's), within a second, which may only thin it, and the precursor then has no rate. Nor has it where a form that wouldn't last crosses such a top, or loses one of two fragments other than H, sooner than it returns to the gas. Otherwise, where no form stays the surface is taken to be clean, though a few molecules may still break there, and where only another form does, whose layer wasn't calculated, the precursor has no rate. A layer is full by our own cut-off on what a further molecule gains, and a missing molecule's site is as it was before the inhibitor came. Further bonds, cross-links and reactions of a molecule's leftover ligands are left out, and only a few sorts of loss were searched. A form that has given off a by-product is assumed not to return, though on a hydroxylated oxide it might, by taking a neighbouring OH's proton.", "the_inhibitor's_fate": {"W(110)": {"note": "These leave out its decomposition, which has no calculated rate.", "r²SCAN+rVV10": ["stays unless it decomposes", "stays unless it decomposes", "stays unless it decomposes"], "rev-vdW-DF2": ["stays unless it decomposes", "stays unless it decomposes", "stays unless it decomposes"], "optB88-vdW": ["stays unless it decomposes", "stays unless it decomposes", "stays unless it decomposes"]}, "SiO₂": {"r²SCAN+rVV10": ["reacts too slowly to stay", "doesn't stay", "doesn't stay"], "rev-vdW-DF2": ["reacts too slowly to stay", "doesn't stay", "doesn't stay"], "optB88-vdW": ["reacts too slowly to stay", "doesn't stay", "doesn't stay"], "HSE06-D3(BJ)": ["reacts too slowly to stay", "doesn't stay", "doesn't stay"], "ωB97M-V": ["reacts too slowly to stay", "reacts too slowly to stay", "doesn't stay"]}}, "log10_of_the_precursor's_uptake_on_W(110)_over_that_on_SiO₂": {"without the inhibitor": {"r²SCAN+rVV10": [0.0, 0.0, 0.6], "rev-vdW-DF2": [0.0, 0.3, 1.6], "optB88-vdW": [0.0, 0.0, 0.1], "spread": [0.0, 0.3, 1.5]}}, "at_250_C": {"the inhibitor": "By r²SCAN+rVV10, on W(110) the inhibitor stays unless it decomposes, and on SiO₂ it doesn't stay. On W(110) the layer's form comes from scission of its O–H bond, but a lone molecule mostly reacts by scission of one of its C–H bonds, from which no way to that form was calculated. On W(110) no rate is given for the layer's loss by heat. On SiO₂ the inhibitor would react in about 10^3.6 s, so a longer dose or a slightly lower barrier would leave some of it.", "without the inhibitor": "By r²SCAN+rVV10, on W(110) the precursor binds by 3.9 eV and stays, and is assumed to be taken up at every collision, which is an upper limit, as any barrier on its way in is left out. On SiO₂ the precursor is taken up by reacting (O–H* + HfCp(OMe)₃ → O–Hf(C₅H₅)(OMe)₂* + MeOH), at about 10^4 s⁻¹. Its calculated uptake is within tenfold on the two by all 3 methods. It's over 1 s⁻¹ on both by all 3 methods."}}, "run_times": {"about": "Measured hours of all the calculations that this pair draws on, most of which other records share. A card is a GPU.", "programs": ["dft", "dft", "PET-MAD-S 1.6.0", "simple-dftd3 1.7"], "r²SCAN+rVV10": {"core_hours": 1237.48, "card_hours": 0.21}, "rev-vdW-DF2": {"core_hours": 146.1}, "optB88-vdW": {"core_hours": 184.46}, "HSE06-D3(BJ)": {"core_hours": 0.32, "card_hours": 0.12}, "ωB97M-V": {"core_hours": 1.18, "card_hours": 0.25}, "searches, and other runs": {"core_hours": 598.12, "card_hours": 0.29}}}